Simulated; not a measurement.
{"formula": "Cs3CeNd2S6", "space_group": "C2/m", "property": "band gap", "method": {"name": "HSE06, without phonons or spin–orbit coupling", "program": "our DFT code", "known_error": "We have no test on such magnets, and in our tests on 44 magnetic insulators of 3d metals HSE06 missed the measured gap by 0.7 eV on average."}, "notes": ["Real 4f levels can lie within the gap, and absorb light below it.", "Coordinates of k are in the reciprocal axes of the conventional cell.", "The remaining notes are on the crystal's structure and ground state.", "Nd is calculated as trivalent, with its 4f electrons held in the core, so their moment and levels are left out. Its PAW file is pslibrary's, regenerated with an added f projector that was set by agreement with VASP.", "r²SCAN leaves the 4f electron of trivalent Ce at the Fermi level, which can make an insulator a metal. A partly filled 4f shell has several states in r²SCAN, and a calculation can end in one that is up to 0.1 eV per atom above the lowest.", "r²SCAN+rVV10 can choose the wrong magnetic order, or give one to a crystal that really has none."], "caution": "The crystal's structure or ground state is in some doubt; see the notes after the results.", "values": {"band_gap_eV": 2.76, "gap_type": "direct", "valence_top_at": "zone-boundary point k = (0, 1, 0)", "conduction_bottom_at": "zone-boundary point k = (0, 1, 0)", "least_direct_gap_eV": 2.76}, "structure": {"cell": {"a": 7.313, "b": 12.667, "c": 8.41, "beta": 106.85}, "sites": [["Cs", "2a", 0, 0, 0], ["Cs", "4g", 0, 0.3335, 0], ["Ce", "2d", 0, 0.5, 0.5], ["Nd", "4h", 0, 0.1666, 0.5], ["S", "4i", 0.2283, 0, 0.6884], ["S", "8j", 0.2301, 0.3327, 0.6883]], "relaxed_in": "r²SCAN+rVV10", "starting_structure": "a calculated one from the Alexandria database"}, "ground_state": {"method": "r²SCAN+rVV10", "program": "our DFT code", "energy_above_hull_meV_per_atom": 2, "band_gap_eV": 0.57, "magnetic_order_without_the_4f_moments_of_Nd": "ferromagnetic", "kind_of_order_is_decided_in_this_method": false}, "notes_on_the_results": {"notes": ["Both edges belong to the majority spin.", "The remaining notes are on the crystal's structure and ground state.", "The magnetic order is undecided, since the lowest states are too close to rank with confidence. The spins lie 7.3 Å or more apart and hardly couple, so they would be paramagnetic at all but the lowest temperatures."]}, "run_times": {"this_property": ["Our DFT code, HSE06 single point with band energies (12 atoms, 3×3×3 k-mesh, bands at 5 k-points, spin-polarised): 3.7 min on 16 vCPUs (AMD EPYC)."]}}